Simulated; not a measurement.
{"formula": "Ba2In4GaAl3", "space_group": "P-4m2", "property": "plasma frequency and Fermi velocity", "method": {"name": "r²SCAN", "program": "Our DFT code and BoltzTraP2 26.3.1", "known_error": "In our tests on 28 metals, its plasma frequencies missed the measured ones by 13% in the median and were mostly too high, most of all in the magnets Fe and FeSn, at 1.7 and 2.6 times the measured."}, "notes": ["The sums over the Fermi surface are at 300 K, without spin–orbit coupling. The plasma frequency is Drude's, unscreened. All electrons are taken to have one mean free path λ, which isn't calculated. Correlations that make electrons heavier are left out."], "caution": "Some of these results are doubtful; see the notes after them.", "structure": {"cell": {"a": 4.804, "c": 11.556}, "sites": [["Ba", "2g", 0, 0.5, 0.2541], ["In", "1a", 0, 0, 0], ["In", "1b", 0.5, 0.5, 0], ["In", "2g", 0, 0.5, 0.6293], ["Ga", "1c", 0.5, 0.5, 0.5], ["Al", "1d", 0, 0, 0.5], ["Al", "2g", 0, 0.5, 0.8663]], "relaxed_in": "r²SCAN", "starting_structure": "a calculated one from the Alexandria database"}, "values": {"plasma_frequency_eV": 3.43, "rms_fermi_velocity_1e5_m_per_s": 7.43, "resistivity_times_mean_free_path_1e-16_ohm_m2": 33.6, "lowest_plasma_frequency_eV": 1.91, "highest_plasma_frequency_eV": 3.98, "resistivity_times_mean_free_path_along_best_axis_1e-16_ohm_m2": 25.6, "resistivity_times_mean_free_path_along_worst_axis_1e-16_ohm_m2": 88.8}, "ground_state": {"method": "r²SCAN", "program": "our DFT code", "energy_above_hull_meV_per_atom": 37, "magnetic_order": "none"}, "repeats": [{"of": "a sum over the Fermi surface", "report": ["Fermi surface at 300 K, on the structure that our DFT code relaxed, by BoltzTraP2 on VASP's bands in r²SCAN without spin–orbit coupling.", "The plasma frequency is 3.98 eV in the ab plane and 1.91 along c, with a root mean square of 3.43. The root-mean-square velocity is 7.43 × 10⁵ m/s. On its own k-mesh and at 300 K, this sum has 0.22 states per eV and atom at the Fermi level.", "With one mean free path for all electrons, the resistivity times that path is 25.6 × 10⁻¹⁶ Ω m² in the ab plane and 88.4 along c, with a harmonic mean of 33.6.", "Each run chooses its own uniform k-mesh, which here has 133,100 points, so part of any difference from another run may be the mesh's."], "run_times": {"this_calculation": ["BoltzTraP2, band interpolation and Boltzmann transport, 5 runs (10 atoms): from 5 s (5 bands, 40 irreducible k-points) to 18 s (7 bands, 1,260 irreducible k-points) on 4 vCPUs (AMD EPYC), summing to 45 s.", "BoltzTraP2, band interpolation and Boltzmann transport, 2 runs (10 atoms, 7 bands): 61 s (3,410 irreducible k-points) and 9.4 min (9,338 irreducible k-points) on 32 vCPUs (AMD EPYC)."]}}], "notes_on_the_results": {"notes": ["The plasma frequency is 3.98 eV in the ab plane and 1.91 along c, with a root mean square of 3.43. On their own k-mesh, these sums have 0.22 states per eV and atom at the Fermi level.", "The resistivity times λ is 25.6 × 10⁻¹⁶ Ω m² in the ab plane and 88.8 along c, with a harmonic mean of 33.6.", "A check of the slopes at some points suggests that the interpolation makes the plasma frequency about 4% too low."]}, "run_times": {"this_property": ["Our DFT code, r²SCAN single point with band energies (10 atoms, 192 k-points, bands at 40 k-points): 17 s on 4 vCPUs (AMD EPYC).", "Our DFT code, r²SCAN single point with band energies, 16 runs (10 atoms, 192 k-points): from 11 s (bands at 90 k-points) to 86 s (bands at 2,335 k-points) on 16 vCPUs (AMD EPYC), summing to 10 min.", "BoltzTraP2, band interpolation and Boltzmann transport, 5 runs (10 atoms): from 5 s (5 bands, 40 irreducible k-points) to 22 s (6 bands, 1,260 irreducible k-points) on 4 vCPUs (AMD EPYC), summing to 55 s.", "BoltzTraP2, band interpolation and Boltzmann transport, 2 runs (10 atoms, 6 bands): 75 s (3,410 irreducible k-points) and 9.0 min (9,338 irreducible k-points) on 32 vCPUs (AMD EPYC).", "Together these used 8.3 vCPU-hours."]}}